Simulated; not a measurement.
{"formula": "Li2TlGaSe4", "space_group": "I-4", "property": "relaxed structure and formation energy", "method": {"name": "r²SCAN+rVV10", "program": "dft"}, "notes": ["A learned potential took the relaxation's first steps, and DFT finished it. No distortion of lower symmetry was looked for, except any that an order of spins or orbitals brings, so the crystal may be unstable against one.", "The values with spin–orbit coupling rest on a further run, with no atom moved. All the others leave it out.", "The hull is built from a list of measured and predicted phases of these elements, in the same method. Most of those were relaxed by a learned potential and then loosely by DFT, which in a few left the potential's cell as it was.", "Without spin–orbit coupling, which lowers free atoms of Tl, Pb, Bi and Po, the cohesive energy is too high.", "A label such as Li1 counts that element's sites, in the structure's order.", "The formation energy is relative to bcc Li, hcp Tl, α-Ga and trigonal Se.", "Our list of phases has no other structure of this formula, so none was compared.", "The gap in r²SCAN+rVV10 is typically 20 to 30% too narrow, by our tests.", "With spin–orbit coupling a gap in r²SCAN+rVV10 is usually too narrow, so it needn't be nearer the real one than the gap without."], "structure": {"cell": {"a": 5.902, "c": 11.414}, "sites": [["Li", "2a", 0, 0, 0], ["Li", "2c", 0, 0.5, 0.25], ["Tl", "2b", 0, 0, 0.5], ["Ga", "2d", 0, 0.5, 0.75], ["Se", "8g", 0.2286, 0.2485, 0.8666]], "relaxed_in": "r²SCAN+rVV10", "before_relaxation": {"source": "a calculated one from the Open Quantum Materials Database", "space_group": "I-4", "cell": {"a": 5.997, "c": 11.538}, "sites": [["Li", "2a", 0, 0, 0], ["Li", "2c", 0, 0.5, 0.25], ["Tl", "2b", 0, 0, 0.5], ["Ga", "2d", 0, 0.5, 0.75], ["Se", "8g", 0.2285, 0.2485, 0.8663]]}}, "values": {"formation_energy_eV_per_atom": -0.88, "energy_above_hull_meV_per_atom": 0, "cohesive_energy_eV_per_atom": 3.31, "band_gap_eV": 1.69, "gap_is_direct": true, "least_direct_gap_eV": 1.69, "density_g_per_cm3": 5.04, "volume_Å3_per_atom": 24.85, "magnetic_order": "none", "formation_energy_with_spin_orbit_eV_per_atom": -0.878, "band_gap_with_spin_orbit_eV": 1.58, "least_direct_gap_with_spin_orbit_eV": 1.58, "dimensions_of_bonding": 3, "is_polar": false, "nearest_neighbours_Å": {"Ga–Se": 2.41, "Li–Se": 2.51, "Tl–Se": 2.66}, "neighbours": {"Li1": "4 Se at 2.51 Å [LiSe₄ tetrahedron, angles 105 to 112°]", "Li2": "4 Se at 2.55 Å [LiSe₄ tetrahedron, angles 106 to 117°]", "Tl": "4 Se at 2.66 Å [TlSe₄ tetrahedron]", "Ga": "4 Se at 2.41 Å [GaSe₄ tetrahedron]", "Se": "1 Ga at 2.41 Å, 2 Li at 2.51 and 2.55 Å and 1 Tl at 2.66 Å"}, "lowest_mixture_of_other_formulas": [{"formula": "LiGaSe2", "space_group": "I-42d", "share_of_atoms": 0.5, "formation_energy_eV_per_atom": -1.042, "structure_is_by_analogy": true}, {"formula": "TlSe", "space_group": "I4/mcm", "share_of_atoms": 0.25, "formation_energy_eV_per_atom": -0.371, "structure_is_from": "the Materials Project"}, {"formula": "Li2Se", "space_group": "Fm-3m", "share_of_atoms": 0.188, "formation_energy_eV_per_atom": -1.42, "structure_is_from": "the Materials Project"}, {"formula": "Se", "share_of_atoms": 0.062}], "energy_above_that_mixture_meV_per_atom": -1}, "notes_on_the_results": {"notes": ["Through its 4 Se, each Li shares corners with 4 Li (Li–Se–Li 109°), 4 Tl and 4 Ga. Through its 4 Se, Tl shares corners with 8 Li and 4 Ga. Through its 4 Se, Ga shares corners with 8 Li and 4 Tl.", "The LiGaSe₂ in the mixture lies 2 meV per atom below a measured form, which is in space group Pna2_1 (COD 1531591).", "No moments survive from a start with parallel spins.", "The band gap is direct, at Γ."], "on_the_method": {"known_error": "On compounds with a large volume per atom in our tests, it missed measured formation enthalpies by 0.06 eV per atom and volumes by 1.7% on average. Its competing phases and elements may have used any of our builds. Put on one zero, their energies agreed within 0.13 meV per atom in nine of ten, but about one magnetic run in fifty ended in another state."}}, "run_times": {"relaxation_and_ground_state": ["The learned potential PET-MAD, first guess at the structure, which DFT may not use (8 atoms): 11 s on 4 vCPUs (Intel Xeon).", "r²SCAN+rVV10 single point, 3 runs (8 atoms): from 10 s (32 k-points) to 20 s (4×4×4 k-mesh, spin-polarised) on 4 vCPUs (Intel Xeon), summing to 42 s.", "r²SCAN+rVV10 relaxation (8 atoms, 4×4×4 k-mesh, 6 steps): 20 s on 4 vCPUs (Intel Xeon).", "r²SCAN+rVV10 single point with band energies, 2 runs (8 atoms, 4×4×4 k-mesh): 13 s (bands at 3 k-points) and 18 s (bands at 62 k-points) on 4 vCPUs (Intel Xeon).", "r²SCAN+rVV10+SOC single point with band energies, 2 runs (8 atoms, 32 k-points): 10 s (bands at 8 k-points) and 18 s (with a search for the band edges over many further k-points) on 16 vCPUs (Intel Xeon).", "Together these used 14 vCPU-minutes."]}}